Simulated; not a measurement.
{"step": "CH3CH* → CH3* + CH*", "face": "NiSi₂(111)", "about": "Part of a network of reactions for the thermal atomic layer deposition of NiSi2 on itself. The slab was cut from the crystal at rev-vdW-DF2's lattice (a = 5.437 Å), and is 10.9 Å thick, with its lowest 50% of atoms held and Si outermost. In rev-vdW-DF2 it had the lowest surface energy of 18 endings of 9 low-index faces that aren't polar, each in its smallest cell, at chemical potentials midway between those of the film's equilibria with its two neighbouring solids. In rev-vdW-DF2's tests of this slab with Cl, CO and an adatom, a finer k-mesh than the energies' moved an energy of adsorption by up to 0.02 eV (2.5%), a wider cell (where the site was the same) by 0.009 eV (1.1%), and more held layers by 0.01 eV (1.2%), where the percentages are of those energies' mean size.", "method": "Plane-wave PAW DFT in our DFT code. rev-vdW-DF2 made the structures and vibrations, from starts that learned potentials proposed, and r²SCAN+rVV10, optB88-vdW and RPBE are single points on those structures. optB88-vdW is close kin to rev-vdW-DF2, so their agreement shows little, and RPBE has no dispersion, so it binds large fragments too weakly. A star marks what is adsorbed. Each fragment is alone in its cell on a clean face, where a film that grows is crowded and rough. Energies are electronic, with no zero-point energy unless they say so. The slab is Ni36Si72, with its lowest 54 atoms held, in a cell of 1.15 nm² by 27.5 Å, with a dipole correction. Its k-mesh is 2×2 shifted for structures and 3×3 shifted for energies, which are extrapolated from a Gaussian smearing of 0.2 eV. Each energy had a search for lower electronic states. rev-vdW-DF2's also tested for a magnet, and the other methods have spin only where it found one. Wavenumbers are with the slab held still, so by the reduced mass the stretch of a bond to one of its atoms is too low, by up to about half where that atom is much the lighter. Reactants and products are each at their lowest found, and apart, from runs that aren't among those timed here. Atoms count as bonded within 1.22 times the sum of their covalent radii plus 0.1 Å, and hollows of different stacking aren't told apart.", "search": "The learned potential PET-MAD began 18 scans and 40 guesses with the bonds half made, and refined the lowest, which it also tried at 24 other places. Another learned potential climbed from 32 copies of the lowest tops. DFT tried 1 of the lowest paths, and a lower one may exist. Moves between sites and conformers are taken to be faster than the step. One calculator jumped between all these structures, which is the likely cause of any warning on its trajectory's energy.", "known_errors": ["Against 15 barriers of small molecules on Ru, Rh, Ir and NiAl, derived from measurements (three are those of functionals that match molecular beams, one of them RPBE), the mean absolute error was 0.41 eV (46% of the mean size) in rev-vdW-DF2, 0.50 (55%) in r²SCAN+rVV10, 0.35 (39%) in optB88-vdW and 0.16 (18%) in RPBE. On average rev-vdW-DF2 put the 7 from the gas 0.56 eV (77%) too low, the 5 splittings on the surface 0.29 eV (31%) too low and the 3 recombinations 0.28 eV (22%) too high. In rev-vdW-DF2, 29 differences between them of over 0.2 eV (0.87 on average) were 58% off, and 86% had the right sign. So rev-vdW-DF2 missed our pass mark (0.2 eV and 25%, with differences under 50% off and 85% right in sign). RPBE met it. Trends between faces are barely tested. No measured case had a halogen, a precursor or a large ligand, or was on Mo or a silicide.", "A random 162 steps were searched again on PET-MAD alone, about three times as hard and from another seed. In rev-vdW-DF2 its top was over 0.1 eV lower (about 14% of a typical barrier) in 24, and that much higher in 11. Only 10 of the lower ones were converged saddles that lead to the products, and those were at most 0.5 eV lower.", "As a test of the program alone, VASP made r²SCAN+rVV10 single points on the same structures for 1099 steps of smaller fragments without spin. Its barriers differed from our DFT code's by a mean 0.004 eV (0.6% of their mean size), and by at most 0.03."], "outcome": "The top is a saddle that was converged on DFT's forces, with a negative curvature along its mode. DFT relaxations from its two sides gave the structures before and after it. Those could stop at 0.05 eV/Å, so either may be a shelf and no true minimum.", "top_above_the_reactants_eV": {"rev-vdW-DF2": 2.06, "r²SCAN+rVV10": 2.21, "optB88-vdW": 2.05, "RPBE": 2.03, "range": "0.18 eV, 9% of their mean size (0.16 eV without RPBE)"}, "reaction_energy_eV": {"rev-vdW-DF2": -0.05, "r²SCAN+rVV10": -0.07, "optB88-vdW": -0.13, "RPBE": -0.12, "range": "0.08 eV, of values near zero (0.08 eV without RPBE)", "signs": "agree"}, "rates": {"about": "By transition-state theory, at kT/h over the highest in free energy of the top and the two sides, with no tunnelling, diffusion or count of equivalent paths. Where two fragments meet, a constant is per site, and is to be multiplied by both coverages. The adsorbate's atoms vibrate harmonically on a rigid slab, with imaginary modes and those under 50 cm⁻¹ raised to that, which understates the entropy of what is loosely bound.", "°C": [200, 300, 400], "forward": {"rev-vdW-DF2_zero_point_change_to_the_top_eV": -0.1, "rev-vdW-DF2_prefactor_over_the_top_at_300_°C_per_s": "9.3e+12", "log10_rate_constant_per_s": {"rev-vdW-DF2": [-7.9, -4.2, -1.6], "r²SCAN+rVV10": [-9.6, -5.6, -2.8], "optB88-vdW": [-7.9, -4.2, -1.5], "RPBE": [-7.7, -4.0, -1.4], "range": [1.9, 1.6, 1.4], "range_without_RPBE": [1.7, 1.4, 1.3]}}, "backward": {"rev-vdW-DF2_zero_point_change_to_the_top_eV": -0.03, "rev-vdW-DF2_prefactor_over_the_top_at_300_°C_per_s": "6.9e+12", "log10_rate_constant_per_s": {"rev-vdW-DF2": [-9.4, -5.5, -2.8], "r²SCAN+rVV10": [-11.3, -7.0, -4.0], "optB88-vdW": [-10.1, -6.1, -3.3], "RPBE": [-9.9, -5.9, -3.1], "range": [1.9, 1.5, 1.2], "range_without_RPBE": [1.9, 1.5, 1.2]}}}, "in_rev-vdW-DF2": {"apart": {"CH3CH*": "C to 1 Ni and 1 Si", "CH3*": "C to 1 Si", "CH*": "C to 1 Ni and 2 Si"}, "along_the_path": {"before": {"eV_against_the_top_on_the_structures_mesh": -2.1, "parting_C1–C3_Å": 1.51, "bonded": "C to 1 Ni and 1 Si"}, "top": {"eV_against_the_top_on_the_structures_mesh": 0.0, "parting_C1–C3_Å": 2.09, "bonded": "C to 1 Ni and 2 Si; C to 1 Si"}, "after": {"eV_against_the_top_on_the_structures_mesh": -1.97, "parting_C1–C3_Å": 3.03, "bonded": "C to 1 Ni and 2 Si; C to 1 Si"}}, "at_the_top": {"bonds_to_the_slab_Å": {"C1–Si(s)": [1.91, 2.21], "C1–Ni(s)": [1.98], "C3–Si(s)": [2.17]}, "own_bonds_Å": {"C1–H2": 1.1, "C3–H4": 1.1, "C3–H5": 1.1, "C3–H6": 1.1}, "bader_charge_e": -1.15, "bader_charges_e": {"C1": -1.02, "H2": 0.06, "C3": -0.36, "H4": 0.06, "H5": 0.04, "H6": 0.06}, "work_function_eV": {"clean": 4.74, "with_it": 4.32}, "d_band_centre_of_the_bonded_atoms_when_clean_eV": -2.67, "largest_move_of_a_slab_atom_Å": 0.25, "wavenumbers_cm-1": "462i 126 159 202 327 418 491 741 753 817 1006 1163 1364 1411 2939 3004 3017 3067", "structure_Å": "C1 0.00 0.00 1.05; H2 -0.66 -0.37 1.84; C3 1.60 -0.66 2.22; H4 2.70 -0.72 2.13; H5 1.19 -1.50 2.79; H6 1.39 0.29 2.72; Ni(s) -0.38 -0.51 -0.83; Si(s) 1.50 -1.37 0.17; Si(s) -0.25 1.68 0.17"}}, "run_times": ["a search for a fragment's poses with the learned potential PET-MAD (114 atoms): 366 s on 16 vCPUs (AMD EPYC).", "a search for a step's saddles with the learned potential PET-MAD (114 atoms): 2,659 s on 16 vCPUs (AMD EPYC).", "rev-vdW-DF2 search for a saddle and its ends in our DFT code, with the learned potential PET-MAD choosing the steps (114 atoms): 877 s on 16 vCPUs (AMD EPYC).", "rev-vdW-DF2 relaxation of a slab in our DFT code (108 atoms): 33 s on 16 vCPUs (AMD EPYC).", "rev-vdW-DF2 single point on a slab in our DFT code, with a search for lower electronic states, 3 runs (108 to 114 atoms): 26 to 396 s each on 16 vCPUs (AMD EPYC).", "r²SCAN+rVV10 single point on a slab in our DFT code, with a search for lower electronic states, 2 runs (108 to 114 atoms): 128 to 381 s each on 16 vCPUs (AMD EPYC, Intel Xeon).", "optB88-vdW single point on a slab in our DFT code, with a search for lower electronic states, 2 runs (108 to 114 atoms): 47 to 102 s each on 16 vCPUs (AMD EPYC).", "RPBE single point on a slab in our DFT code, with a search for lower electronic states, 2 runs (108 to 114 atoms): 45 to 56 s each on 16 vCPUs (AMD EPYC).", "searches for saddles and their ends with a learned potential, and not DFT (114 atoms): 29 s on one shared H100.", "rev-vdW-DF2 force constants of an adsorbate by finite differences in our DFT code (114 atoms): 968 s on 16 vCPUs (AMD EPYC)."]}